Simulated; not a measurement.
{"formula": "KZn4P3", "space_group": "R-3m", "property": "point defect", "of": {"defect": "Li on Zn's site", "site": ["Zn", "6c", 0, 0, 0.1964]}, "method": {"name": "HSE06 supercell at one k-point, with the atoms held where r²SCAN left them after a search in PBEsol, and corrected for its size", "program": "VASP 6.6.1, with our DFT code for the band gap and the permittivities, and pydefect 0.10.1 for the correction"}, "notes": ["Charges from +1 to −1 were calculated, in a supercell of 56 atoms whose images lie 10.6 Å apart. There, at one mean-value k-point, away from Γ, VASP relaxed eleven defect structures with PBEsol, and then, with r²SCAN, the best at each charge that the defect held. A relaxation stops, often at its first step in the second functional, once it is predicted to gain under 4 meV more in the first or 8 meV in the second, and that gain is counted. One that runs out of steps may have up to 50 meV left. The size correction (after Kumagai and Oba) uses a static permittivity of 18 to 29 by axis. Of two sites it is on the one that is lowest at a charge of −1, by 0.92 eV in PBEsol. Its other charges were started only there, and on another site its levels may differ.", "Only the nearest neighbours are listed, so longer bonds may be left out.", "A shallow level's depth isn't the hybrid's own, since the model takes its mass and permittivity from the study in r²SCAN."], "caution": "Some of these results are doubtful; see the notes after them.", "values": {"host_band_gap_eV": 1.2, "stable_charges": [0, -1], "transition_levels": [{"charges": "0/-1", "above_valence_band_eV": 0.01, "below_conduction_band_eV": 1.19, "kind": "shallow acceptor"}]}, "structure": {"cell": {"a": 4.015, "c": 34.23}, "sites": [["K", "3a", 0, 0, 0], ["Zn", "6c", 0, 0, 0.1964], ["Zn", "6c", 0, 0, 0.4134], ["P", "3b", 0, 0, 0.5], ["P", "6c", 0, 0, 0.265]], "relaxed_in": "r²SCAN", "starting_structure": "a measured one from the Crystallography Open Database"}, "ground_state": {"method": "r²SCAN", "program": "our DFT code", "energy_above_hull_meV_per_atom": 0, "magnetic_order": "none"}, "notes_on_the_results": {"notes": ["VASP then ran HSE06 on two of the defect's structures and on the perfect cell, with the atoms held. Those are the states that were stable in r²SCAN or might become so, and the hybrid hasn't tested any other charge. The valence-band top is the perfect cell's highest level, moved by r²SCAN's step from its k-point to the true top, and the gap of 1.2 eV is HSE06's by our DFT code.", "As the Fermi level rises through the gap, the defect's charge goes from 0 to −1. (0/−1) is shallow: no deeper state of its hole was found, and a hydrogen-like model with a calculated band mass of 0.47 free-electron masses binds it by roughly 0.011 eV. No positive state was found to be stable in the gap.", "Counting from the valence-band top, the study from r²SCAN's energies, in the same gap, has (0/−1) shallow, about 0.011 eV from the valence-band top by a hydrogen-like model.", "At a charge of −1, it has 4 P at 2.43 to 2.58 Å and 4 Zn at 2.91 to 2.96 Å, where Zn had 4 P at 2.35 to 2.53 Å and 4 Zn at 3.03 to 3.08 Å.", "In HSE06 some of the charge is in a band at a charge of 0, so that state is left out.", "These further numbers aren't settled. A state at a charge of 0 isn't counted, since some of the charge is in a band. If it is counted, then by HSE06's own states, at 0 and −1, (0/−1) lies 0.07 eV inside the valence band. The energy of so spread a hole depends on the cell. At its one k-point, the perfect crystal's highest filled level lies 0.34 eV below the valence-band top, and the hole gains up to 0.12 eV by exchange with itself.", "The remaining notes are on the crystal's structure and ground state.", "Learned potentials relaxed some other structures of this formula and put them higher, and DFT didn't calculate them, so one may still be lower.", "At its size, the gap in r²SCAN is typically 20 to 40% too narrow, by our tests, and can be under half the real one."], "on_the_method": {"known_error": "Only two deep acceptors' levels were checked, which were 0.06 and 0.13 eV deeper than measured."}}, "run_times": {"this_property": ["Our DFT code, r²SCAN single point (8 atoms, 100 k-points): 7 s on 4 vCPUs (Intel Xeon).", "Our DFT code, HSE06 single point with band energies (8 atoms, 98 k-points, bands at 1 k-point): 18 s on 16 vCPUs (AMD EPYC).", "Our DFT code, r²SCAN single point with band energies (8 atoms, 98 k-points, bands at 4 k-points): 7 s on 4 vCPUs (Intel Xeon).", "Our DFT code, r²SCAN DFPT Γ-point phonons, permittivity and Born charges with their ground state (8 atoms, 169 k-points, 512-point k-mesh for the density and further k-points of its own for the field's response): 2.1 min on 16 vCPUs (Intel Xeon).", "pydefect, finite-size charge corrections, 11 runs: 2 to 3 s each on 4 vCPUs, summing to 23 s.", "Its runs, timed or not, include those on the perfect crystal, and the semilocal search for the defect's structures."]}}